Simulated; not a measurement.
{"film": "amorphous Si₃N₄", "guest": "Pb", "method": "Plane-wave PAW DFT in our DFT code, at Γ, in fixed periodic cells with one added atom of the guest. Many starts were proposed by a learned potential, and r²SCAN found every structure here, with a cutoff of 330 eV, coarse grids and a held total spin. Energies are single points at those structures, with a free spin and the program's search for lower electronic states, in r²SCAN, r²SCAN+rVV10 and PBEsol at 570 eV, and in HSE06 and DD-PBE0 at 510 eV. (The cutoffs are smooth, and the program's warnings quote their upper ends, 10% higher.) Another method may prefer another site, spin or path than r²SCAN's. DD-PBE0 is PBE0 with 1/ε∞ of exact exchange, here 0.24. A full shell with a wide gap was tested for a magnetic state only in r²SCAN. There is no spin–orbit coupling, and no thermal or zero-point term. A cell's highest filled and lowest empty Kohn–Sham levels are given where they lie at the guest, shifted for its images, which can put them outside the gap.", "cells": "The film is modelled by 6 periodic cells, with no surface, which were chosen from 32 for a low energy, a wide gap and few dangling bonds. First learned NEP potentials quenched them from the melt at a median rate of about 20 K/ps and a chosen density, with springs against gas molecules, and the learned PET-MAD-S 1.6 annealed those. r²SCAN, in an earlier build of our DFT code, then aged each by keeping whichever of over 100 local disturbances lowered it, and r²SCAN+rVV10 relaxed it to zero stress. This record uses 4 of them.", "check_against_measurements": "We found no measured energy of solution or charge level to check these against. Ten ions' bonds in silica, two silicate glasses and As₂Se₃ were a mean of 3.7% from those in X-ray absorption, and mostly too long, which missed our mark of 3%. The measured ions have compensating charges nearby, which these lack, and six are in a glass of another composition.", "known_errors": "Cells scatter by a median 0.14 eV, and in 10 trials another seed's first search moved the stablest energy by a mean of 0.15 eV (each about 6% of a typical one), and at worst by 0.65 eV. In cells four times as large, 9 energies at charge +1 moved by a mean of 0.02 eV (about 1%), 16 at +2 by 0.10 eV (2%), and 10 at higher charges by 0.25 eV (5%), and at worst by 0.53 eV. About a tenth of charged sites have a potential that is centred away from the guest, and can be further off. VASP's r²SCAN, at the same structures, differed from 21 energies of solution by a mean of 0.04 eV (1.5%). A search twice as hard found a site over 0.1 eV lower for 16 of 81 charges, and ended that much higher for 3. Real films have rarer and deeper sites, and other defects, than a few small cells do, and their density may differ.", "film_alone": {"atoms_in_a_cell": {"N": 64, "Si": 48}, "density_g_per_cm3": 3.08, "r²SCAN_permittivity_at_Γ_as_a_median_of_three_cells": {"static": 8.44, "optical": 4.11}, "gap_at_Γ_eV": {"r²SCAN": 3.44, "r²SCAN+rVV10": 3.4, "PBEsol": 2.91, "HSE06": 4.31, "DD-PBE0": 4.98}, "flaws_summed_over_these_cells": {"N with 4 bonds": 14, "N with 2 bonds": 8, "Si with 5 bonds": 6}}, "definitions": "An energy of solution is that of moving one atom from its own crystal (fcc Pb, relaxed in each semilocal method on a dense mesh), or from the vacuum, to the lowest site found in a cell. Any electrons go to or from the middle of that method's gap. A real contact sets another Fermi level, and each eV higher adds the charge × 1 eV, so a negative energy needn't mean that the metal dissolves. A charge is the whole cell's, and needn't be the guest's oxidation state. Its images are corrected by Kumagai and Oba's scheme. Charges from 0 to +4 were tried. A learned potential relaxed over 100 starts in a cell, in its voids and its bonds, and at each charge r²SCAN relaxed the lowest few and some others. In cell 2 r²SCAN also started from low sites found there for In. The guest replaces no atom, so a slow reaction with the film could end lower. A charge has values only if r²SCAN leaves no loose electron, hole or spin in the film in at least half of the cells, though the film's own bonds may take up or give a pair of electrons. A level under 0 or over the gap lies in a band. Two of the film's atoms count as bonded up to 0.33 Å over their covalent radii's sum, unless both are Si, Ge, B or P and they share two or more N, O or C neighbours. A bond is listed as broken or made only if their distance also changes by over 0.5 Å, and a metal's contacts with metals, Si or Ge aren't listed.", "stablest_charge_at_mid-gap": {"r²SCAN": "0", "r²SCAN+rVV10": "0", "PBEsol": "0", "HSE06": "0", "DD-PBE0": "0"}, "its_mean_energy_of_solution_eV": {"from_its_crystal": {"r²SCAN": 1.49, "r²SCAN+rVV10": 1.21, "PBEsol": 1.27}, "from_the_free_atom": {"r²SCAN": -1.32, "r²SCAN+rVV10": -1.89, "PBEsol": -2.08, "HSE06": -1.06, "DD-PBE0": -1.07}}, "references'_moments_μB": {"the_free_atom": 2.0}, "mean_charge_levels_over_the_valence_edge_eV": {"r²SCAN": {"+2/0": 1.13}, "r²SCAN+rVV10": {"+2/0": 1.13}, "PBEsol": {"+2/0": 0.97}, "HSE06": {"+2/0": 1.76}, "DD-PBE0": {"+2/0": 2.09}}, "methods_agree_on": {"the_stablest_charge": true, "the_sign_from_its_crystal": true, "the_sign_from_the_free_atom": true}, "by_charge": {"0": {"mean_from_its_crystal_eV": {"r²SCAN": 1.49, "r²SCAN+rVV10": 1.21, "PBEsol": 1.27}, "mean_from_the_free_atom_eV": {"r²SCAN": -1.32, "r²SCAN+rVV10": -1.89, "PBEsol": -2.08, "HSE06": -1.06, "DD-PBE0": -1.07}, "r²SCAN_lowest_sites": {"cell 1": {"from_its_crystal_eV": 0.75, "film's_bonds_changed": {"broken": {"Si–N": 8}, "made": {"Si–N": 6, "Si–Si": 1}}, "neighbours_Å": "N 2.34, N 2.46, N 2.69, N 2.71", "cell's_moment_μB": 0, "atoms_within_3.6_Å_of_the_guest_xyz": "N 1.65 1.45 -0.82; N -1.21 1.99 -0.80; N 0.89 1.91 1.67; N 0.05 0.37 -2.68; N 2.50 -1.63 0.77; Si 1.77 1.01 -2.43; N -1.37 -2.78 -0.71; Si 1.69 2.72 0.29; N 0.14 -2.69 1.80; Si -1.21 1.56 -2.57; N -3.18 -0.80 -0.35; N 1.25 -0.54 3.03; Si -0.62 2.24 2.53; Si 1.65 -2.02 2.25; Si -0.16 -3.54 0.32; Si -2.53 2.51 0.14; Si 1.94 1.02 2.82; Si -2.76 -2.26 0.26"}, "cell 2": {"from_its_crystal_eV": 3.23, "film's_bonds_changed": {"broken": {"Si–N": 6}, "made": {"Si–N": 4, "Si–Si": 1}}, "neighbours_Å": "N 2.31, N 2.44, N 2.50, N 2.64", "cell's_moment_μB": 0, "highest_filled_level": {"over_the_film's_valence_edge_eV": 0.53, "share_on_the_guest": 0.15}, "atoms_within_3.6_Å_of_the_guest_xyz": "N -0.60 1.28 1.83; N -1.70 -1.10 1.36; N 1.26 -2.13 -0.33; N 1.57 0.10 -2.12; Si -2.12 0.55 1.72; N 2.54 1.35 0.25; N -0.37 2.70 -1.07; Si 2.23 -1.42 -1.48; N -1.27 -0.74 -2.70; N -1.53 -2.70 -0.72; N -2.90 1.33 0.34; Si 0.00 -3.22 0.05; Si 0.26 0.04 -3.27; Si -2.10 2.36 -0.89; Si 2.55 1.42 -1.55; Si -2.65 -2.25 0.48; Si -0.83 -2.68 2.12; N 0.68 -1.91 2.90"}, "cell 3": {"from_its_crystal_eV": 1.43, "film's_bonds_changed": {"broken": {"Si–N": 1}, "made": {"Si–Si": 1}}, "neighbours_Å": "N 2.44, N 2.56, N 2.58, N 2.66", "guest's_Bader_charge_e": 1.24, "cell's_moment_μB": 0, "atoms_within_3.6_Å_of_the_guest_xyz": "N -0.63 -0.67 -2.27; N 1.43 -1.65 1.32; N -2.18 -1.39 -0.11; N -0.78 -0.43 2.51; N -1.08 1.64 -2.04; N 1.79 1.25 -2.00; Si 0.36 0.83 -2.89; Si 0.17 -1.89 2.36; Si 0.19 1.09 2.97; N 0.79 3.09 0.27; N 3.13 0.99 0.18; Si -2.02 0.29 -2.58; Si 2.20 2.28 0.92; N -3.04 0.71 1.20; N 1.82 1.49 2.42; Si -0.12 -2.29 -2.54; Si -1.74 -2.96 -0.17; Si -3.43 -0.30 -0.19; N 1.47 -2.42 -2.03; N -0.88 2.33 2.50"}, "cell 4": {"from_its_crystal_eV": 0.55, "film's_bonds_changed": {"broken": {"Si–N": 4}, "made": {"Si–N": 5, "Si–Si": 1}}, "neighbours_Å": "N 2.23, N 2.59, N 2.72", "guest's_Bader_charge_e": 1.23, "cell's_moment_μB": 0, "atoms_within_3.6_Å_of_the_guest_xyz": "N 0.98 -0.97 1.75; N -0.58 2.02 1.52; N 1.02 1.60 -1.94; N -2.83 0.69 0.37; Si 1.38 -2.46 1.06; Si -2.01 2.23 0.49; N 2.07 -2.23 -0.49; N 2.55 1.72 0.31; N -0.28 -2.51 -1.95; N -1.43 2.72 -1.03; N -2.36 -2.29 -0.30; Si -0.52 2.28 -2.47; Si 1.77 2.81 -0.82; Si -0.94 1.23 3.06; Si -0.99 -3.29 -0.59; Si 1.39 -2.45 -2.08; Si 2.09 0.47 -2.83; N -0.07 -3.45 0.85; Si 1.73 -0.31 3.10"}}}, "+1": {"mean_from_its_crystal_eV": {"r²SCAN": 2.59, "r²SCAN+rVV10": 2.32, "PBEsol": 2.44}, "mean_from_the_free_atom_eV": {"r²SCAN": -0.23, "r²SCAN+rVV10": -0.78, "PBEsol": -0.91, "HSE06": -0.12, "DD-PBE0": -0.13}, "r²SCAN_lowest_sites": {"cell 1": {"from_its_crystal_eV": 2.31, "charge_correction_in_that_eV": 0.21, "film's_bonds_changed": "none", "neighbours_Å": "N 2.56, N 2.70, Si 2.79", "guest's_Bader_charge_e": 0.95, "cell's_moment_μB": 1.0, "guest's_Hirshfeld_moment_μB": 0.33, "highest_filled_level": {"over_the_film's_valence_edge_eV": 0.8, "share_on_the_guest": 0.29}, "lowest_empty_level": {"over_the_film's_valence_edge_eV": 2.1, "share_on_the_guest": 0.33}, "atoms_within_3.6_Å_of_the_guest_xyz": "N 1.67 1.75 -0.83; N -1.35 2.17 -0.87; Si -2.38 1.42 0.26; N -1.55 -2.23 -0.73; N 0.59 2.18 1.67; N 2.32 -1.38 0.84; N -0.27 0.71 -2.75; N -0.11 -2.43 1.82; Si 1.33 1.31 -2.52; N 0.90 -0.22 3.00; Si 1.39 -1.73 2.32; Si -0.39 -3.18 0.29; N -3.32 -0.09 -0.20; Si 1.37 3.04 0.35; Si -2.97 -1.78 0.21; Si 1.65 1.32 2.82; Si -1.62 1.83 -2.57"}, "cell 2": {"from_its_crystal_eV": 4.54, "charge_correction_in_that_eV": 0.15, "film's_bonds_changed": {"broken": {"Si–N": 6}, "made": {"Si–N": 4, "Si–Si": 1}}, "neighbours_Å": "N 2.20, N 2.33, N 2.43, N 2.67, N 2.72", "cell's_moment_μB": 1.0, "guest's_Hirshfeld_moment_μB": 0.17, "highest_filled_level": {"over_the_film's_valence_edge_eV": -0.14, "share_on_the_guest": 0.16}, "lowest_empty_level": {"over_the_film's_valence_edge_eV": 0.57, "share_on_the_guest": 0.19}, "atoms_within_3.6_Å_of_the_guest_xyz": "N -1.17 1.61 0.94; N -2.13 -0.82 0.47; N 0.73 -2.00 -1.17; N 0.19 -1.64 2.09; N 2.11 1.64 -0.52; Si -2.66 0.78 0.83; N 0.93 0.36 -2.73; Si 1.68 -1.16 -2.26; Si -1.34 -2.54 1.36; Si -0.56 -3.06 -0.76; Si 3.28 0.26 -0.18; Si 1.85 -2.24 1.60; N 3.09 -1.22 0.78; Si 2.01 1.67 -2.31; N -0.87 2.90 -1.85; Si 0.09 -0.52 3.51"}, "cell 3": {"from_its_crystal_eV": 1.94, "charge_correction_in_that_eV": 0.22, "film's_bonds_changed": {"broken": {"Si–N": 1}}, "neighbours_Å": "N 2.43, N 2.50, N 2.54, N 2.55", "guest's_Bader_charge_e": 1.21, "cell's_moment_μB": 1.0, "guest's_Hirshfeld_moment_μB": 0.03, "atoms_within_3.6_Å_of_the_guest_xyz": "N 1.37 -1.63 1.17; N -0.63 -0.57 -2.35; N -2.14 -1.35 -0.22; N -0.80 -0.39 2.39; Si 0.12 -1.88 2.24; Si 0.55 0.59 -2.93; N 1.85 1.22 -2.11; Si 0.14 1.15 2.87; N 0.77 3.12 0.12; Si 2.18 2.29 0.77; N 1.78 1.51 2.28; N -3.03 0.77 1.01; N 3.15 1.01 0.03; Si -3.34 -0.21 -0.42; Si -1.75 -2.93 -0.31; N -0.92 2.37 2.35; Si -0.15 -2.23 -2.67; N 1.45 -2.38 -2.20; Si -2.60 -0.16 2.41; N -0.68 -3.28 1.28"}, "cell 4": {"from_its_crystal_eV": 1.56, "charge_correction_in_that_eV": 0.21, "film's_bonds_changed": {"broken": {"Si–N": 2}, "made": {"Si–N": 1}}, "neighbours_Å": "N 2.23, N 2.60, N 2.71", "guest's_Bader_charge_e": 1.24, "cell's_moment_μB": 1.0, "atoms_within_3.6_Å_of_the_guest_xyz": "N 0.77 -1.01 1.83; N -0.68 1.98 1.54; N 0.99 1.55 -1.99; N 1.90 -2.03 -0.46; N 2.43 1.55 0.29; Si 1.23 -2.43 1.07; Si -2.03 2.24 0.44; N -2.94 0.74 0.42; N -1.41 2.61 -1.09; Si 1.74 2.70 -0.83; N -0.47 -2.69 -1.91; Si 1.18 -2.49 -1.98; Si -0.55 2.21 -2.53; Si -1.02 1.16 3.06; Si 1.99 0.36 -2.84; Si 1.59 -0.42 3.17; N -0.16 -3.47 0.84"}}}, "+2": {"mean_from_its_crystal_eV": {"r²SCAN": 2.67, "r²SCAN+rVV10": 2.36, "PBEsol": 2.24}, "mean_from_the_free_atom_eV": {"r²SCAN": -0.15, "r²SCAN+rVV10": -0.74, "PBEsol": -1.11, "HSE06": -0.27, "DD-PBE0": -0.28}, "r²SCAN_lowest_sites": {"cell 1": {"from_its_crystal_eV": 2.84, "charge_correction_in_that_eV": 0.81, "film's_bonds_changed": "none", "neighbours_Å": "N 2.40, N 2.64, N 2.65, N 2.69", "guest's_Bader_charge_e": 1.25, "cell's_moment_μB": 0, "lowest_empty_level": {"over_the_film's_valence_edge_eV": 1.67, "share_on_the_guest": 0.38}, "atoms_within_3.6_Å_of_the_guest_xyz": "N 1.54 1.62 -0.86; N -1.43 2.03 -0.89; N 0.45 2.05 1.61; N 2.14 -1.44 0.76; N -0.37 0.60 -2.78; N -1.66 -2.31 -0.77; Si -2.66 1.48 0.10; N 0.75 -0.32 2.95; Si 1.23 1.21 -2.59; N -0.25 -2.54 1.79; Si 1.24 -1.84 2.28; Si 1.24 2.95 0.31; Si -0.53 -3.28 0.25; Si 1.51 1.22 2.79; N -3.40 -0.13 -0.20; Si -1.72 1.72 -2.64; Si 2.43 -2.60 -0.54; Si -3.07 -1.86 0.18"}, "cell 2": {"from_its_crystal_eV": 4.27, "charge_correction_in_that_eV": 0.83, "film's_bonds_changed": "none", "neighbours_Å": "N 2.38, N 2.52, N 2.55, N 2.75, N 2.75, Si 2.89", "guest's_Bader_charge_e": 1.23, "cell's_moment_μB": 0, "atoms_within_3.6_Å_of_the_guest_xyz": "N -1.80 0.40 1.51; N 0.28 1.30 -2.14; N -1.09 -1.52 -1.73; N 1.44 2.33 0.19; N 2.55 0.22 -1.01; Si 2.65 1.09 0.43; N 1.80 -2.14 -0.75; Si 0.52 -2.16 -1.94; Si -1.58 -1.20 2.22; Si 1.70 0.39 -2.45; N 0.03 -1.13 2.82; N 2.40 0.11 1.91; N -1.66 -2.42 0.97; N 0.38 1.74 2.59; Si 0.64 2.82 -1.30; Si -3.15 0.48 0.38; Si 1.07 0.26 3.05; Si -2.32 -2.25 -0.66; Si -1.36 1.83 2.55; N -0.95 3.25 -0.82; N -3.09 1.51 -0.91; N 1.18 -1.12 -3.17"}, "cell 3": {"from_its_crystal_eV": 2.08, "charge_correction_in_that_eV": 0.8, "film's_bonds_changed": "none", "neighbours_Å": "N 2.33, N 2.53, N 2.58, N 2.58", "guest's_Bader_charge_e": 1.22, "cell's_moment_μB": 0, "atoms_within_3.6_Å_of_the_guest_xyz": "N 1.28 -1.58 1.13; N -0.88 -0.34 2.35; N -2.20 -1.30 -0.28; N -0.74 -0.50 -2.42; Si 0.03 -1.84 2.20; Si 0.45 0.68 -2.90; N 1.77 1.31 -2.14; Si 0.06 1.21 2.86; N 1.69 1.57 2.24; Si 2.12 2.35 0.72; N 0.74 3.17 0.02; N 3.08 1.07 -0.01; N -3.13 0.80 0.95; Si -1.83 -2.89 -0.37; N -0.97 2.42 2.26; Si -3.42 -0.18 -0.46; N 1.36 -2.29 -2.24; Si -0.24 -2.17 -2.74; N -0.76 -3.25 1.22; Si -2.68 -0.10 2.36"}, "cell 4": {"from_its_crystal_eV": 1.47, "charge_correction_in_that_eV": 0.37, "film's_bonds_changed": {"broken": {"Si–N": 5}, "made": {"Si–N": 4}}, "neighbours_Å": "N 2.22, N 2.60, N 2.70, N 2.76", "guest's_Bader_charge_e": 1.24, "cell's_moment_μB": 0, "atoms_within_3.6_Å_of_the_guest_xyz": "N 0.93 -0.83 1.84; N -0.43 2.00 1.62; N 1.24 1.56 -1.82; N -2.64 0.65 0.51; Si 1.48 -2.27 1.17; Si -1.85 2.23 0.58; N 2.27 -2.09 -0.34; N -1.22 2.70 -0.94; N -0.08 -2.56 -1.80; N -2.16 -2.38 -0.15; N 2.79 1.61 0.39; Si -0.29 2.25 -2.38; Si -0.71 1.16 3.16; Si 1.58 -2.41 -1.89; Si 2.01 2.72 -0.71; Si -0.77 -3.36 -0.46; N -2.16 -1.11 -2.58; Si 2.30 0.41 -2.71"}}}}, "charges_with_no_value": {"+3": "In r²SCAN a hole lies in the film, or in a new bond between its anions, in most or all of the cells.", "+4": "In r²SCAN a hole lies in the film, or in a new bond between its anions, in most or all of the cells."}, "doubts": ["Some of these results are doubtful; see the notes after them."], "notes_on_the_results": {"doubts": ["No lower charge than the stablest was tried.", "At charge 0 in cell 1, the guest binds to or undoes a flaw of the cell's own (N with 2 bonds, N with 4 bonds, Si with 5 bonds), which may hold some of the charge, and may be rarer in a real film.", "At charge 0 in cell 2, the guest binds to or undoes a flaw of the cell's own (N with 4 bonds, Si with 5 bonds), which may hold some of the charge, and may be rarer in a real film.", "At charge 0 in cell 3, the guest binds to or undoes a flaw of the cell's own (N with 2 bonds, N with 4 bonds), which may hold some of the charge, and may be rarer in a real film.", "At charge 0 in cell 4, the guest binds to or undoes a flaw of the cell's own (N with 2 bonds, N with 4 bonds, Si with 5 bonds), which may hold some of the charge, and may be rarer in a real film.", "At charge +1 in cell 2, the guest binds to or undoes a flaw of the cell's own (N with 4 bonds, Si with 5 bonds), which may hold some of the charge, and may be rarer in a real film.", "At charge +1 in cell 3, in PBEsol, an electron lies in the film, away from the guest.", "At charge +1 in cell 3, in r²SCAN, r²SCAN+rVV10, HSE06 and DD-PBE0, much of the spin lies in the film, away from the guest.", "At charge +1 in cell 3, the guest binds to or undoes a flaw of the cell's own (N with 2 bonds, N with 4 bonds), which may hold some of the charge, and may be rarer in a real film.", "At charge +1 in cell 4, in r²SCAN, r²SCAN+rVV10, PBEsol, HSE06 and DD-PBE0, much of the spin lies in the film, away from the guest.", "At charge +1 in cell 4, the guest binds to or undoes a flaw of the cell's own (N with 2 bonds, N with 4 bonds), which may hold some of the charge, and may be rarer in a real film.", "At charge +2 in cell 3, the guest binds to or undoes a flaw of the cell's own (N with 2 bonds), which may hold some of the charge, and may be rarer in a real film.", "At charge +2 in cell 4, the guest binds to or undoes a flaw of the cell's own (N with 2 bonds, N with 4 bonds, Si with 5 bonds), which may hold some of the charge, and may be rarer in a real film."]}, "run_times": ["the guest's starting places, by geometry alone, 4 runs: 11 to 17 s each on 4 vCPUs (AMD EPYC).", "relaxations with a learned potential, and not DFT, 40 runs (113 atoms): 5 to 31 s each on one shared H100.", "relaxations at each charge, in r²SCAN at the searches' cutoff, in our DFT code, 4 runs (113 atoms): 901 to 2,389 s each on 8 vCPUs (AMD EPYC).", "relaxations at each charge, in r²SCAN at the searches' cutoff, in our DFT code, 6 runs (113 atoms): 48 to 1,239 s each on 4 vCPUs (AMD EPYC 9755, Intel Xeon).", "single points in r²SCAN, then r²SCAN+rVV10, then PBEsol, with the search for lower states, in our DFT code, 16 runs (112 to 113 atoms): 47 to 536 s each on 8 vCPUs (AMD EPYC, AMD EPYC 9755, Intel Xeon, Intel Xeon 6975P-C).", "single points in HSE06, then DD-PBE0, with the search for lower states, in our DFT code, 4 runs (112 atoms): 13 to 22 s each on one H200.", "relaxations of the film with the guest taken out, in r²SCAN at the searches' cutoff, in our DFT code, 4 runs (112 atoms): 128 to 791 s each on 4 vCPUs (AMD EPYC, AMD EPYC 9755, Intel Xeon).", "single points in r²SCAN, with the search for lower states, in our DFT code, 3 runs (112 atoms): 34 to 176 s each on 8 vCPUs (AMD EPYC, AMD EPYC 9755, Intel Xeon 6975P-C).", "single points in HSE06, then DD-PBE0, with the search for lower states, in our DFT code, 8 runs (113 atoms): 15 to 49 s each on one H100.", "single points in HSE06, then DD-PBE0, with the search for lower states, in our DFT code, 4 runs (113 atoms): 99 to 687 s each on 16 vCPUs (AMD EPYC, Intel Xeon).", "the free atom in r²SCAN, in our DFT code (1 atoms): 520 s on 8 vCPUs (AMD EPYC).", "the free atom in r²SCAN+rVV10, in our DFT code (1 atoms): 533 s on 8 vCPUs (AMD EPYC).", "the free atom in PBEsol, in our DFT code (1 atoms): 472 s on 8 vCPUs (AMD EPYC).", "the free atom in HSE06, in our DFT code (1 atoms): 110 s on 8 vCPUs (AMD EPYC).", "the free atom in DD-PBE0, in our DFT code (1 atoms): 127 s on 8 vCPUs (AMD EPYC).", "the guest's own crystal, relaxed in r²SCAN, in our DFT code (1 atoms): 16 s on 8 vCPUs (AMD EPYC).", "the guest's own crystal, relaxed in r²SCAN+rVV10, in our DFT code (1 atoms): 16 s on 8 vCPUs (AMD EPYC).", "the guest's own crystal, relaxed in PBEsol, in our DFT code (1 atoms): 12 s on 8 vCPUs (AMD EPYC)."]}